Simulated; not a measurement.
{"defect": "interstitial C", "place": "5.9 Å into the 4H-SiC from interface 1, the Si face, (0001), of 4H-SiC under nitrided SiO₂", "stack": "nitrided SiO₂ on the polar faces of 4H-SiC", "series": ["interstitial C in a stack of nitrided SiO₂ on the polar faces of 4H-SiC, by its depth at interface 1, the Si face, (0001), of 4H-SiC under nitrided SiO₂"], "model": "The clean cell has 283 atoms and is 11.1 × 11.1 Å in the plane. It repeats 15 Å of 4H-SiC and 12 Å of amorphous SiO₂, with no vacuum. In the plane the 4H-SiC has r²SCAN's lattice constant (a = 3.078 Å). The film is one small, fully bonded network of about 2.3 g/cm³, which stands in for the glass. It has five N atoms near interface 1, but its band edges and permittivity are taken as the pure oxide's. Interface 1 has six Si–O and five Si–N bonds to the film, with one C adatom on three Si. Interface 2 has three C–Si and three C–O bonds to the film, with eight threefold N atoms in place of C. The cell is one of 48 networks that were annealed by switching bonds under a model of springs, with three H atoms on chosen sorts of site. The learned potential PET-MAD relaxed the lowest, and r²SCAN chose among eight for a low energy, a clean gap, a small field in the channel and a usual density. The cell was aged until 47 anneals and pushes with PET-MAD proposed nothing that r²SCAN put 0.01 eV lower. r²SCAN then relaxed its atoms and its period. A real interface has many local structures, and this is only one.", "method": "Plane-wave PAW DFT in our DFT code, with waves that fade out about a cutoff of 510 eV and end at 561, the one k-point (¼, ¼, ¼) and 0.01 eV of Gaussian smearing. The meta-GGA r²SCAN and the screened hybrid HSE06 each relaxed all the atoms, at a fixed lattice. The learned potential PET-MAD, which knows no charge, relaxed 70 starts near this site and proposed 32 forms. Rough neutral single points, and then the relaxed states' orbitals, suggested which charges could be stable with the Fermi level between about -0.3 and 3.4 eV on HSE06's scale below. No charge past ±4 was tried, nor past ±2 in a cell that differs from the clean one only by an O atom or an added H. r²SCAN relaxed the likeliest forms, and some that were built by rule, with the charge +4, +3, +2, +1, 0, −1 or −2. In each charge that it held, it also relaxed any new form among the lowest two that another learned potential found from those forms and 32 or more distortions. That search had two rounds, whose starts and forms are counted together, repeats included. The second had more and other distortions, and handed up to twice as many forms to r²SCAN. HSE06 relaxed the lowest of them and further starts, with the charge +2, +1, 0, −1 or −2. Each charge's lowest state was then solved again, in every functional, with a free spin and a search for lower electronic states. A charge counts only if it stays at the defect. Its periodic images are removed by this study's own solution of Komsa and Pasquarello's model, with a Gaussian charge and a fitted dipole between layers of calculated permittivity, lined up at the far atoms. As a check, HSE06 relaxed each state again in a cell of twice the area, without that search. A layer's band edges are calculated apart, in the same functional on a k-mesh, and lined up by the potential at its inner atoms. They are the bulk material's, and lack a thin layer's confinement, though a monolayer's are those of the lone sheet. A crystal's have r²SCAN's shift from spin–orbit coupling, which nothing else has, and a glass's lie in the tails of its bands. No energy has vibrations or temperature.", "known_errors": "Against 10 measured levels of dangling bonds at Si and SiC under SiO₂, HSE06 was 0.58 eV off on average (28% of the gap). That failed our check, as it did no better between like cases than predicting no change. On Si its +1/0 levels were on average 0.31 eV too low (28%), and its 0/−1 levels 0.13 eV too high (12%). On SiC those of a C adatom over a second-layer C, which may not be the measured centre, were 2.01 eV too high (62%). On the hollow site, which was tried afterwards, its +1/0 level was 0.43 eV too low (13%), and its 0/−1 level 0.92 eV too high (28%). Against 46 measured levels of main-group defects in bulk crystals, placed in the middle of such stacks' channels, HSE06 gave a value for 43, and was 0.13 eV off on average (7% of the gap). That missed our marks, but beat predicting no change between like cases. Against 24 measured levels of transition metals placed likewise, HSE06 was 0.18 eV off on average (13% of the gap). That passed our check. Against 9 measured levels in insulators, which are less surely assigned, HSE06 gave a value for 7, and was 0.54 eV off on average (8% of the insulator's calculated gap), mostly too low. That missed our marks, but beat predicting no change between like cases. Against 36 measured valence offsets at insulators, HSE06 was 0.73 eV off on average (36% of their size), mostly too low. That missed our marks, but beat predicting no change between like cases. HSE06's isotropic hyperfine couplings were a median of 22% from 9 measured ones. That missed our marks, but beat predicting no change between like cases. A 4×4 k-mesh moved r²SCAN's formation energies of seven defects by up to 0.03 eV (about 1%) in a stack on Si that is 12 Å wide, and a Si vacancy's by 0.18 eV (about 5%) in one of 11 Å. The search for forms had one round unless the method says two, and it can miss a lower one, above all in a glass. After one round, a harder search put some charge over 0.1 eV lower in r²SCAN in 18 of 70 random defects, by 0.55 eV on average (19% of those formation energies) and up to 1.3. After two, a third round did so in 8 of 50 others, by 0.47 eV on average (23% of those formation energies) and up to 1.0. A state with fewer than two unpaired electrons had our DFT code's light search for lower electronic states, and its standard one lowered none of 180 such states. In 139 defects, VASP's r²SCAN levels on the same structures differed by 0.02 eV on average (0.8% of the first layer's HSE06 gap).", "notes": ["In charge −1 the atoms ended in different forms in HSE06 and r²SCAN, so part of their difference is one of structure.", "In HSE06's charge −1 and −2 the defect's rebonding has left C151 short of a bond, about 5 Å away and 1.0 Å into the 4H-SiC from interface 1, the Si face, (0001), of 4H-SiC under nitrided SiO₂. A carrier on such an atom counts as staying at the defect, but the place given and the model of the images don't follow it there. "], "conventions": "Edges, levels and orbitals count from each functional's own valence edge of 4H-SiC, where that layer comes nearest to the defect. A formation energy has the Fermi level there, and exchanges atoms with graphite. A solid element has its r²SCAN structure, a dense k-mesh, and no spin unless it's Cr, Mn, Fe, Co or Ni. Atoms keep their numbers in the clean stack. The near atoms' places count from the defect's centre, with z across the layers. Each is at its periodic image nearest that, so a bond may cross the cell's edge. An IAO charge is an atom's charge in our DFT code's intrinsic atomic orbitals. A distortion includes any shift of whole layers against each other, which so small a cell can exaggerate.", "band_edges_eV": {"HSE06": {"4H-SiC": {"valence": 0.0, "conduction": 3.13}, "amorphous SiO₂": {"valence": -2.49, "conduction": 4.98}}, "HISS": {"4H-SiC": {"valence": 0.0, "conduction": 3.67}, "amorphous SiO₂": {"valence": -2.87, "conduction": 5.67}}, "TASK": {"4H-SiC": {"valence": 0.0, "conduction": 2.96}, "amorphous SiO₂": {"valence": -2.31, "conduction": 6.19}}, "r²SCAN": {"4H-SiC": {"valence": 0.0, "conduction": 2.6}, "amorphous SiO₂": {"valence": -2.06, "conduction": 4.3}}, "G₀W₀ from HSE06, in the bulk crystal, on HSE06's scale, with no like correction to the defect's levels": {"known_error": "G₀W₀'s edges aren't shown to be better than the hybrids'. It has no vertex terms or vibrations, its gap of Si is 1.41 eV, or 26% over the 1.12 measured at room temperature, and a start from r²SCAN made seven crystals' gaps 6 to 15% narrower.", "4H-SiC": {"valence": -0.68, "conduction": 3.01}}}, "lowest held charges as the Fermi level rises through the gap of 4H-SiC": {"HSE06": ["+2", "+1", "0", "−1", "−2"], "HISS": ["+2", "+1", "0", "−1", "−2"], "TASK": ["+2", "+1", "0", "−1", "−2"], "r²SCAN": ["+2", "+1", "0", "−1", "−2"]}, "charge_transition_levels": [{"charges": "+2/+1", "eV": {"HSE06": 0.93, "HISS": 1.09, "TASK": 0.8, "r²SCAN": 0.6}, "against 4H-SiC": {"in the gap": ["HSE06", "HISS", "TASK", "r²SCAN"]}, "in_HSE06": {"both_charges_can_be_the_lowest": true, "mass_weighted_distortion_angstrom_root_u": 1.4, "from the edges of 4H-SiC, eV": {"over_valence": 0.93, "under_conduction": 2.2}, "from the edges of amorphous SiO₂, eV": {"over_valence": 3.42, "under_conduction": 4.05}, "at the fixed atoms of charge +2": {"vertical_level_eV": 1.5, "relaxation_energy_eV": 0.57}, "at the fixed atoms of charge +1": {"vertical_level_eV": 0.37, "relaxation_energy_eV": 0.56}, "eV in a cell of twice the area": 0.87}}, {"charges": "+1/0", "eV": {"HSE06": 1.63, "HISS": 1.81, "TASK": 1.37, "r²SCAN": 1.23}, "against 4H-SiC": {"in the gap": ["HSE06", "HISS", "TASK", "r²SCAN"]}, "in_HSE06": {"both_charges_can_be_the_lowest": true, "mass_weighted_distortion_angstrom_root_u": 5.3, "note": "The two charges differ in their bonds, so the distortion and any relaxation energy include that rebonding, which may have a barrier.", "from the edges of 4H-SiC, eV": {"over_valence": 1.63, "under_conduction": 1.5}, "from the edges of amorphous SiO₂, eV": {"over_valence": 4.12, "under_conduction": 3.35}, "at the fixed atoms of charge +1": {"vertical_level_eV": 2.18, "relaxation_energy_eV": 0.55}, "at the fixed atoms of charge 0": {"vertical_level_eV": 1.13, "relaxation_energy_eV": 0.51}, "eV in a cell of twice the area": 1.64}}, {"charges": "0/−1", "eV": {"HSE06": 2.42, "HISS": 2.82, "TASK": 2.19, "r²SCAN": 2.12}, "against 4H-SiC": {"in the gap": ["HSE06", "HISS", "TASK", "r²SCAN"]}, "in_HSE06": {"both_charges_can_be_the_lowest": true, "mass_weighted_distortion_angstrom_root_u": 10.6, "note": "The two charges differ in their bonds, so the distortion and any relaxation energy include that rebonding, which may have a barrier.", "from the edges of 4H-SiC, eV": {"over_valence": 2.42, "under_conduction": 0.72}, "from the edges of amorphous SiO₂, eV": {"over_valence": 4.91, "under_conduction": 2.56}, "at the fixed atoms of charge 0": {"vertical_level_eV": 3.27, "relaxation_energy_eV": 0.86}, "at the fixed atoms of charge −1": {"vertical_level_eV": 1.14, "relaxation_energy_eV": 1.28}, "eV in a cell of twice the area": 2.48}}, {"charges": "−1/−2", "eV": {"HSE06": 2.57, "HISS": 2.97, "TASK": 2.21, "r²SCAN": 2.16}, "against 4H-SiC": {"in the gap": ["HSE06", "HISS", "TASK", "r²SCAN"]}, "in_HSE06": {"both_charges_can_be_the_lowest": true, "mass_weighted_distortion_angstrom_root_u": 1.3, "from the edges of 4H-SiC, eV": {"over_valence": 2.57, "under_conduction": 0.57}, "from the edges of amorphous SiO₂, eV": {"over_valence": 5.06, "under_conduction": 2.41}, "at the fixed atoms of charge −1": {"vertical_level_eV": 3.07, "relaxation_energy_eV": 0.5}, "at the fixed atoms of charge −2": {"vertical_level_eV": 2.06, "relaxation_energy_eV": 0.51}, "eV in a cell of twice the area": 2.62}}], "U = E(q+1) + E(q−1) − 2E(q), in eV, by q": {"+1": {"HSE06": 0.7, "HISS": 0.72, "TASK": 0.58, "r²SCAN": 0.63}, "0": {"HSE06": 0.79, "HISS": 1.01, "TASK": 0.81, "r²SCAN": 0.89}, "−1": {"HSE06": 0.15, "HISS": 0.15, "TASK": 0.03, "r²SCAN": 0.04}}, "charge_states": [{"charge": "+2", "formation_energy_eV": {"HSE06": 4.0, "HISS": 3.66, "r²SCAN": 4.55}, "in_HSE06": {"net_spin_moment_mu_B": 0, "atoms": [{"atom": "C284", "bonds_angstrom": {"C96": 1.258, "Si81": 1.894, "Si116": 1.917}, "bond_angles_degrees": [106.6, 116.2, 137.2], "iao_charge": -0.27}, {"atom": "Si81", "bonds_angstrom": {"C67": 1.832, "C69": 1.833, "C66": 1.845, "C284": 1.894}, "bond_angles_degrees": [94.9, 95.0, 110.7, 115.5, 115.6, 119.8], "iao_charge": 1.12, "iao_charge_in_the_clean_stack": 1.06}, {"atom": "C96", "bonds_angstrom": {"C284": 1.258, "Si109": 1.891, "Si113": 1.894}, "bond_angles_degrees": [111.0, 112.4, 136.5], "iao_charge": -0.31, "iao_charge_in_the_clean_stack": -1.05}, {"atom": "Si116", "bonds_angstrom": {"C91": 1.842, "C102": 1.846, "C131": 1.874, "C284": 1.917}, "bond_angles_degrees": [93.4, 93.8, 115.5, 115.7, 116.5, 117.2], "iao_charge": 1.1, "iao_charge_in_the_clean_stack": 1.05}], "new_bonds_angstrom": {"Si81–C284": 1.89, "C96–C284": 1.26, "Si116–C284": 1.92}, "broken_bonds_angstrom": {"Si81–C96": 2.7, "C96–Si116": 2.58}, "largest_move_of_a_host_atom_angstrom": {"within 5 Å": 0.61, "beyond": 0.07}, "localised_orbitals": [{"eV": 1.4, "spin": "both", "filling": 0.0, "share_on_the_near_atoms": 0.75, "largest_shares": {"C96": 0.36, "C284": 0.17}}, {"eV": 1.48, "spin": "both", "filling": 0.0, "share_on_the_near_atoms": 0.79, "largest_shares": {"C284": 0.39, "C96": 0.16}}], "included_correction_for_periodic_images_eV": 0.28, "near_atoms_angstrom": {"C96": [0.26, -0.83, -0.11], "C284": [0.51, 0.12, -0.9], "Si116": [0.88, 1.65, 0.19], "Si109": [-1.59, -0.97, 0.29], "C131": [0.8, 1.36, 2.04], "Si113": [1.83, -1.81, 0.3], "C105": [-2.59, 0.38, -0.49], "C124": [-1.39, -0.87, 2.13], "C91": [-0.49, 2.64, -0.54], "Si141": [0.36, -0.39, 2.7], "Si81": [0.41, -0.28, -2.75], "Si106": [-2.17, 2.12, 0.15], "C128": [1.69, -1.63, 2.13], "C93": [-1.79, -2.61, -0.52], "C102": [2.57, 1.89, -0.51], "C67": [-0.93, 0.92, -3.1], "Si90": [-2.61, 0.39, -2.41], "C66": [-0.03, -2.06, -3.01], "C69": [2.15, 0.16, -3.1]}}, "change of HSE06's formation energy in a cell of twice the area, eV": 0.06, "higher_forms_without_the_electronic_search": {"r²SCAN": [{"eV_higher": 0.03, "net_spin_moment_mu_B": 0, "new_bonds_angstrom": {"C96–C284": 1.27, "Si109–C284": 1.88, "Si116–C284": 1.88}, "broken_bonds_angstrom": {"C96–Si109": 2.64, "C96–Si116": 2.61}}, {"eV_higher": 0.07, "net_spin_moment_mu_B": 0, "new_bonds_angstrom": {"C91–C284": 1.27, "Si106–C284": 1.88, "Si116–C284": 1.87}, "broken_bonds_angstrom": {"C91–Si106": 2.62, "C91–Si116": 2.64}}, {"eV_higher": 0.11, "net_spin_moment_mu_B": 0, "new_bonds_angstrom": {"Si90–C284": 1.9, "C105–C284": 1.27, "Si109–C284": 1.9}, "broken_bonds_angstrom": {"Si90–C105": 2.66, "C105–Si109": 2.6}}, {"eV_higher": 0.26, "net_spin_moment_mu_B": 0, "new_bonds_angstrom": {"Si81–C284": 1.75, "C96–C284": 1.25}, "broken_bonds_angstrom": {"Si81–C96": 3.0}}, {"eV_higher": 1.29, "net_spin_moment_mu_B": 0, "new_bonds_angstrom": {"C91–C284": 1.45, "C96–C284": 1.4, "Si116–C284": 1.71}, "broken_bonds_angstrom": {"C91–Si107": 2.31, "C96–Si116": 2.83}}]}}, {"charge": "+1", "formation_energy_eV": {"HSE06": 4.93, "HISS": 4.75, "r²SCAN": 5.15}, "in_HSE06": {"net_spin_moment_mu_B": 1, "atoms": [{"atom": "C284", "bonds_angstrom": {"C96": 1.309, "Si81": 1.834, "Si116": 1.841}, "bond_angles_degrees": [107.4, 115.4, 137.2], "iao_charge": -0.43}, {"atom": "C96", "bonds_angstrom": {"C284": 1.309, "Si113": 1.831, "Si109": 1.834}, "bond_angles_degrees": [110.5, 111.4, 138.0], "iao_charge": -0.49, "iao_charge_in_the_clean_stack": -1.05}, {"atom": "Si81", "bonds_angstrom": {"C69": 1.834, "C284": 1.834, "C67": 1.858, "C66": 1.864}, "bond_angles_degrees": [95.3, 99.7, 112.5, 112.9, 115.0, 118.7], "iao_charge": 1.11, "iao_charge_in_the_clean_stack": 1.06}, {"atom": "Si116", "bonds_angstrom": {"C91": 1.839, "C284": 1.841, "C102": 1.871, "C131": 1.899}, "bond_angles_degrees": [93.9, 97.8, 113.1, 115.8, 115.8, 117.4], "iao_charge": 1.09, "iao_charge_in_the_clean_stack": 1.05}], "new_bonds_angstrom": {"Si81–C284": 1.83, "C96–C284": 1.31, "Si116–C284": 1.84}, "broken_bonds_angstrom": {"Si81–C96": 2.67, "C96–Si116": 2.56}, "largest_move_of_a_host_atom_angstrom": {"within 5 Å": 0.66, "beyond": 0.09}, "hirshfeld_spins": {"C96": 0.31, "C284": 0.26, "Si116": 0.05, "Si113": 0.05}, "hyperfine_couplings_MHz": [{"atom": "C96", "isotope": "C-13", "isotropic": 22.9, "principal_values": [-22.8, -16.1, 107.7]}, {"atom": "C284", "isotope": "C-13", "isotropic": 10.8, "principal_values": [-29.5, -19.6, 81.5]}, {"atom": "Si81", "isotope": "Si-29", "isotropic": -54.9, "principal_values": [-66.9, -49.2, -48.5]}, {"atom": "Si116", "isotope": "Si-29", "isotropic": -53.1, "principal_values": [-64.5, -47.8, -47.0]}], "localised_orbitals": [{"eV": 0.48, "spin": "up", "filling": 1.0, "share_on_the_near_atoms": 0.76, "largest_shares": {"C96": 0.29, "C284": 0.24, "C95": 0.04, "C124": 0.04}}, {"eV": 2.07, "spin": "up", "filling": 0.0, "share_on_the_near_atoms": 0.77, "largest_shares": {"C284": 0.31, "C96": 0.23}}, {"eV": 2.36, "spin": "down", "filling": 0.0, "share_on_the_near_atoms": 0.75, "largest_shares": {"C284": 0.27, "C96": 0.23, "Si113": 0.04}}, {"eV": 2.53, "spin": "down", "filling": 0.0, "share_on_the_near_atoms": 0.74, "largest_shares": {"C96": 0.26, "C284": 0.26}}], "included_correction_for_periodic_images_eV": 0.07, "near_atoms_angstrom": {"C96": [0.26, -0.85, -0.07], "C284": [0.51, 0.14, -0.89], "Si109": [-1.53, -0.94, 0.33], "Si116": [0.82, 1.63, 0.15], "Si113": [1.77, -1.83, 0.25], "C131": [0.78, 1.36, 2.03], "C105": [-2.58, 0.39, -0.48], "Si141": [0.34, -0.39, 2.67], "Si81": [0.47, -0.27, -2.67], "C124": [-1.43, -0.88, 2.18], "C91": [-0.51, 2.69, -0.54], "Si106": [-2.18, 2.13, 0.15], "C128": [1.67, -1.64, 2.12], "C93": [-1.79, -2.59, -0.5], "C102": [2.55, 1.89, -0.51], "C67": [-0.9, 0.91, -3.09], "Si90": [-2.58, 0.39, -2.39], "C66": [-0.01, -2.05, -3.0], "C69": [2.18, 0.17, -3.14]}}, "change of HSE06's formation energy in a cell of twice the area, eV": 0.0, "higher_forms_without_the_electronic_search": {"r²SCAN": [{"eV_higher": 0.06, "net_spin_moment_mu_B": 1, "new_bonds_angstrom": {"C96–C284": 1.32, "Si113–C284": 1.82, "Si116–C284": 1.83}, "broken_bonds_angstrom": {"C96–Si113": 2.61, "C96–Si116": 2.59}}, {"eV_higher": 0.1, "net_spin_moment_mu_B": 1, "new_bonds_angstrom": {"C91–C284": 1.31, "Si106–C284": 1.82, "Si116–C284": 1.82}, "broken_bonds_angstrom": {"C91–Si106": 2.59, "C91–Si116": 2.62}}, {"eV_higher": 1.29, "net_spin_moment_mu_B": 1, "new_bonds_angstrom": {"C91–C284": 1.46, "C96–C284": 1.54, "Si116–C284": 1.68}, "broken_bonds_angstrom": {"C91–Si116": 2.77}}]}}, {"charge": "0", "formation_energy_eV": {"HSE06": 6.56, "HISS": 6.57, "r²SCAN": 6.38}, "in_HSE06": {"net_spin_moment_mu_B": 2, "atoms": [{"atom": "C284", "bonds_angstrom": {"C96": 1.37, "Si109": 1.78, "Si116": 1.784}, "bond_angles_degrees": [108.8, 111.6, 138.6], "iao_charge": -0.64}, {"atom": "C96", "bonds_angstrom": {"C284": 1.37, "Si81": 1.781, "Si113": 1.793}, "bond_angles_degrees": [106.0, 117.0, 137.0], "iao_charge": -0.64, "iao_charge_in_the_clean_stack": -1.05}, {"atom": "Si109", "bonds_angstrom": {"C284": 1.78, "C105": 1.863, "C124": 1.878, "C93": 1.889}, "bond_angles_degrees": [96.8, 99.4, 111.6, 114.2, 115.0, 118.1], "iao_charge": 1.09, "iao_charge_in_the_clean_stack": 1.05}, {"atom": "Si116", "bonds_angstrom": {"C284": 1.784, "C91": 1.862, "C131": 1.879, "C102": 1.897}, "bond_angles_degrees": [96.5, 99.3, 111.0, 113.6, 115.6, 119.3], "iao_charge": 1.09, "iao_charge_in_the_clean_stack": 1.05}], "new_bonds_angstrom": {"C96–C284": 1.37, "Si109–C284": 1.78, "Si116–C284": 1.78}, "broken_bonds_angstrom": {"C96–Si109": 2.62, "C96–Si116": 2.57}, "largest_move_of_a_host_atom_angstrom": {"within 5 Å": 0.66, "beyond": 0.09}, "hirshfeld_spins": {"C96": 0.56, "C284": 0.53, "Si113": 0.1, "Si81": 0.1}, "hyperfine_couplings_MHz": [{"atom": "C96", "isotope": "C-13", "isotropic": 19.5, "principal_values": [-15.1, -1.5, 75.1]}, {"atom": "C284", "isotope": "C-13", "isotropic": 18.1, "principal_values": [-14.3, -1.1, 69.6]}, {"atom": "Si109", "isotope": "Si-29", "isotropic": -47.4, "principal_values": [-56.2, -43.2, -42.6]}, {"atom": "Si116", "isotope": "Si-29", "isotropic": -44.6, "principal_values": [-52.9, -40.8, -40.2]}], "localised_orbitals": [{"eV": 1.15, "spin": "up", "filling": 1.0, "share_on_the_near_atoms": 0.81, "largest_shares": {"C284": 0.41, "C96": 0.11}}, {"eV": 1.25, "spin": "up", "filling": 1.0, "share_on_the_near_atoms": 0.76, "largest_shares": {"C96": 0.43, "C284": 0.11}}, {"eV": 3.23, "spin": "down", "filling": 0.0, "share_on_the_near_atoms": 0.66, "largest_shares": {"C284": 0.32, "C96": 0.07}}], "included_correction_for_periodic_images_eV": 0.0, "near_atoms_angstrom": {"C284": [0.0, 0.0, 0.0], "C96": [0.78, -0.7, -0.88], "Si109": [-1.56, -0.81, 0.29], "Si116": [0.76, 1.59, 0.3], "Si113": [1.84, -1.75, 0.11], "Si141": [0.33, -0.34, 2.63], "Si81": [0.47, -0.43, -2.62], "C131": [0.8, 1.46, 2.17], "C124": [-1.44, -0.85, 2.17], "C105": [-2.7, 0.43, -0.49], "C91": [-0.51, 2.68, -0.52], "C128": [1.65, -1.59, 2.01], "Si106": [-2.19, 2.14, 0.15], "C93": [-1.73, -2.51, -0.51], "C102": [2.47, 1.84, -0.48], "C67": [-0.87, 0.84, -3.02], "Si90": [-2.59, 0.38, -2.38]}}, "change of HSE06's formation energy in a cell of twice the area, eV": 0.01, "higher_forms_without_the_electronic_search": {"r²SCAN": [{"eV_higher": 0.09, "net_spin_moment_mu_B": 2, "new_bonds_angstrom": {"C96–C284": 1.37, "Si113–C284": 1.78, "Si116–C284": 1.78}, "broken_bonds_angstrom": {"C96–Si113": 2.61, "C96–Si116": 2.57}}, {"eV_higher": 0.27, "net_spin_moment_mu_B": 0, "new_bonds_angstrom": {"Si81–C284": 1.72, "C96–C284": 1.37, "Si109–C284": 1.91}, "broken_bonds_angstrom": {"Si81–C96": 2.88}}, {"eV_higher": 0.43, "net_spin_moment_mu_B": 0, "new_bonds_angstrom": {"Si81–C284": 1.79, "C96–C284": 1.36, "Si116–C284": 1.79}, "broken_bonds_angstrom": {"Si81–C96": 2.72, "C96–Si116": 2.49}}, {"eV_higher": 0.58, "net_spin_moment_mu_B": 0, "new_bonds_angstrom": {"Si90–C284": 1.89, "C105–C284": 1.37, "Si106–C284": 1.86, "Si109–C284": 1.85}, "broken_bonds_angstrom": {"C105–Si106": 2.64, "C105–Si109": 2.65}}, {"eV_higher": 0.61, "net_spin_moment_mu_B": 0, "new_bonds_angstrom": {"C96–C284": 1.38, "Si109–C284": 1.87, "Si116–C284": 1.71}, "broken_bonds_angstrom": {"C96–Si116": 2.84}}]}}, {"charge": "−1", "formation_energy_eV": {"HSE06": 8.98, "HISS": 9.39, "r²SCAN": 8.5}, "in_HSE06": {"net_spin_moment_mu_B": 1, "atoms": [{"atom": "C284", "bonds_angstrom": {"C91": 1.406, "Si116": 1.715, "Si136": 1.88}, "bond_angles_degrees": [101.4, 123.2, 134.9], "iao_charge": -0.7}, {"atom": "C91", "bonds_angstrom": {"C284": 1.406, "Si76": 1.815, "Si107": 1.851, "Si106": 1.87}, "bond_angles_degrees": [81.7, 88.3, 117.3, 117.5, 119.3, 123.4], "iao_charge": -0.81, "iao_charge_in_the_clean_stack": -1.06}, {"atom": "Si116", "bonds_angstrom": {"C284": 1.715, "C96": 1.852, "C102": 1.86, "C131": 1.904}, "bond_angles_degrees": [84.8, 105.8, 108.9, 116.3, 117.4, 117.4], "iao_charge": 1.03, "iao_charge_in_the_clean_stack": 1.05}, {"atom": "Si136", "bonds_angstrom": {"C284": 1.88, "C121": 1.888, "C122": 1.892, "C131": 1.915}, "bond_angles_degrees": [80.2, 91.0, 91.6, 112.6, 122.3, 124.4], "iao_charge": 1.05, "iao_charge_in_the_clean_stack": 1.05}, {"atom": "C151", "bonds_angstrom": {"Si167": 1.818, "Si172": 1.831, "Si166": 1.853}, "bond_angles_degrees": [113.1, 114.3, 121.9], "iao_charge": -1.14, "iao_charge_in_the_clean_stack": -1.03}], "new_bonds_angstrom": {"C91–C284": 1.41, "Si116–C284": 1.72, "Si136–C284": 1.88}, "broken_bonds_angstrom": {"C91–Si116": 2.88, "Si136–C151": 2.75}, "largest_move_of_a_host_atom_angstrom": {"within 5 Å": 0.59, "beyond": 0.1}, "hirshfeld_spins": {"C284": 0.36, "C91": 0.1, "Si116": 0.06}, "hyperfine_couplings_MHz": [{"atom": "C284", "isotope": "C-13", "isotropic": 32.1, "principal_values": [-15.3, -14.7, 126.4]}, {"atom": "Si107", "isotope": "Si-29", "isotropic": -72.1, "principal_values": [-78.2, -70.0, -68.2]}, {"atom": "Si116", "isotope": "Si-29", "isotropic": 28.0, "principal_values": [26.6, 26.7, 30.6]}, {"atom": "Si106", "isotope": "Si-29", "isotropic": -14.9, "principal_values": [-19.3, -14.1, -11.4]}], "localised_orbitals": [{"eV": 0.84, "spin": "up", "filling": 1.0, "share_on_the_near_atoms": 0.55, "largest_shares": {"C284": 0.19, "C151": 0.17, "C91": 0.09, "Si136": 0.05}}, {"eV": 0.97, "spin": "down", "filling": 1.0, "share_on_the_near_atoms": 0.62, "largest_shares": {"C284": 0.22, "C151": 0.12, "C91": 0.09, "Si136": 0.06}}, {"eV": 1.29, "spin": "up", "filling": 1.0, "share_on_the_near_atoms": 0.78, "largest_shares": {"C284": 0.35, "C91": 0.12}}, {"eV": 3.01, "spin": "down", "filling": 0.0, "share_on_the_near_atoms": 0.74, "largest_shares": {"C284": 0.33, "C91": 0.09}}], "included_correction_for_periodic_images_eV": 0.03, "near_atoms_angstrom": {"C96": [0.46, -0.48, -0.5], "Si109": [-1.29, -0.8, 0.16], "Si116": [1.13, 1.05, 0.3], "C284": [-0.14, 2.19, 0.28], "Si113": [1.71, -1.68, 0.16], "Si81": [0.4, -0.35, -2.38], "C124": [-1.3, -0.84, 2.07], "C105": [-2.57, 0.43, -0.52], "C131": [0.99, 1.18, 2.19], "Si141": [0.41, -0.45, 2.76], "C93": [-1.76, -2.5, -0.52], "C91": [-0.8, 2.93, -0.73], "C128": [1.7, -1.66, 2.07], "Si106": [-2.31, 2.19, 0.09], "C102": [2.63, 1.8, -0.5], "C67": [-0.89, 0.89, -3.03], "Si136": [-0.39, 2.51, 2.11], "Si90": [-2.6, 0.42, -2.4], "C121": [-2.23, 2.13, 1.99], "Si76": [-0.53, 2.66, -2.5], "Si107": [-0.09, 4.47, 0.02], "C122": [0.0, 4.35, 1.87], "Si172": [-0.87, 0.89, 5.3], "C151": [-0.44, 2.62, 4.86], "Si167": [1.28, 3.08, 5.25], "Si166": [-1.64, 4.01, 5.08]}}, "change of HSE06's formation energy in a cell of twice the area, eV": 0.06, "higher_forms_without_the_electronic_search": {"HSE06": [{"eV_higher": 0.03, "net_spin_moment_mu_B": 1, "new_bonds_angstrom": {"C96–C284": 1.43, "Si109–C284": 1.78, "Si116–C284": 1.78, "Si141–C284": 2.05}, "broken_bonds_angstrom": {"C96–Si109": 2.55, "C96–Si116": 2.5}}], "r²SCAN": [{"eV_higher": 0.07, "net_spin_moment_mu_B": 1, "new_bonds_angstrom": {"Si81–C284": 1.7, "C96–C284": 1.43, "Si116–C284": 1.83}, "broken_bonds_angstrom": {"Si81–C96": 2.9}}, {"eV_higher": 0.13, "net_spin_moment_mu_B": 1, "new_bonds_angstrom": {"C96–C284": 1.42, "Si109–C284": 1.72, "Si141–C284": 1.98}, "broken_bonds_angstrom": {"C96–Si109": 2.84}}, {"eV_higher": 0.2, "net_spin_moment_mu_B": 1, "new_bonds_angstrom": {"Si81–C284": 1.79, "C96–C284": 1.43, "Si113–C284": 1.9, "Si116–C284": 1.81}, "broken_bonds_angstrom": {"Si81–C96": 2.79, "C96–Si116": 2.47}}, {"eV_higher": 0.55, "net_spin_moment_mu_B": 1, "new_bonds_angstrom": {"Si90–C284": 1.9, "C105–C284": 1.42, "Si106–C284": 1.8, "Si109–C284": 1.8}, "broken_bonds_angstrom": {"C105–Si106": 2.59, "C105–Si109": 2.65}}, {"eV_higher": 1.43, "net_spin_moment_mu_B": 1, "new_bonds_angstrom": {"C91–C284": 1.67, "C96–C284": 1.57, "Si106–C284": 2.16, "Si107–Si116": 2.62, "Si109–C284": 2.13, "Si116–C284": 1.71}, "broken_bonds_angstrom": {"C96–Si116": 2.68}}]}}, {"charge": "−2", "formation_energy_eV": {"HSE06": 11.54, "HISS": 12.36, "r²SCAN": 10.65}, "in_HSE06": {"net_spin_moment_mu_B": 0, "atoms": [{"atom": "C284", "bonds_angstrom": {"C91": 1.457, "Si116": 1.692, "Si136": 1.82, "Si106": 1.951}, "bond_angles_degrees": [64.0, 90.0, 100.2, 121.4, 132.5, 143.8], "iao_charge": -0.99}, {"atom": "C91", "bonds_angstrom": {"C284": 1.457, "Si76": 1.774, "Si107": 1.808, "Si106": 1.853}, "bond_angles_degrees": [71.1, 92.8, 117.7, 119.6, 119.7, 121.8], "iao_charge": -0.89, "iao_charge_in_the_clean_stack": -1.06}, {"atom": "Si116", "bonds_angstrom": {"C284": 1.692, "C96": 1.86, "C102": 1.873, "C131": 1.91}, "bond_angles_degrees": [86.4, 104.4, 113.6, 114.5, 116.1, 117.7], "iao_charge": 1.04, "iao_charge_in_the_clean_stack": 1.05}, {"atom": "Si136", "bonds_angstrom": {"C284": 1.82, "C121": 1.89, "C122": 1.893, "C131": 1.909}, "bond_angles_degrees": [83.0, 91.6, 97.0, 112.8, 122.5, 124.8], "iao_charge": 1.07, "iao_charge_in_the_clean_stack": 1.05}, {"atom": "C151", "bonds_angstrom": {"Si167": 1.802, "Si172": 1.813, "Si166": 1.836}, "bond_angles_degrees": [114.3, 115.5, 123.7], "iao_charge": -1.17, "iao_charge_in_the_clean_stack": -1.03}], "new_bonds_angstrom": {"C91–C284": 1.46, "Si106–C284": 1.95, "Si116–C284": 1.69, "Si136–C284": 1.82}, "broken_bonds_angstrom": {"C91–Si116": 2.88, "Si136–C151": 2.94}, "largest_move_of_a_host_atom_angstrom": {"within 5 Å": 0.69, "beyond": 0.12}, "localised_orbitals": [{"eV": 1.4, "spin": "both", "filling": 1.0, "share_on_the_near_atoms": 0.66, "largest_shares": {"C284": 0.21, "C91": 0.13, "C151": 0.08, "Si116": 0.06}}, {"eV": 2.18, "spin": "both", "filling": 1.0, "share_on_the_near_atoms": 0.77, "largest_shares": {"C284": 0.32, "C91": 0.12, "Si106": 0.06}}], "included_correction_for_periodic_images_eV": 0.23, "near_atoms_angstrom": {"C96": [0.48, -0.5, -0.51], "Si109": [-1.28, -0.77, 0.15], "Si116": [1.08, 1.07, 0.29], "C284": [-0.26, 2.1, 0.25], "Si113": [1.72, -1.69, 0.16], "Si81": [0.41, -0.36, -2.37], "C124": [-1.3, -0.82, 2.07], "C105": [-2.59, 0.41, -0.53], "C131": [0.97, 1.19, 2.19], "Si141": [0.41, -0.44, 2.76], "Si106": [-2.2, 2.15, 0.09], "C93": [-1.75, -2.49, -0.52], "C128": [1.69, -1.66, 2.07], "C91": [-0.79, 2.98, -0.78], "C102": [2.61, 1.8, -0.5], "Si136": [-0.39, 2.51, 2.02], "C67": [-0.88, 0.88, -3.03], "Si90": [-2.59, 0.42, -2.39], "Si76": [-0.53, 2.67, -2.51], "C121": [-2.25, 2.15, 2.02], "Si107": [-0.08, 4.45, -0.01], "C122": [-0.01, 4.36, 1.85], "Si172": [-0.88, 0.9, 5.31], "C151": [-0.45, 2.63, 4.96], "Si167": [1.26, 3.08, 5.27], "Si166": [-1.64, 4.02, 5.1]}}, "change of HSE06's formation energy in a cell of twice the area, eV": 0.12, "higher_forms_without_the_electronic_search": {"HSE06": [{"eV_higher": 0.14, "net_spin_moment_mu_B": 0, "new_bonds_angstrom": {"Si81–C284": 1.78, "C96–Si141": 1.92, "C96–C284": 1.47, "Si109–C284": 1.84, "Si116–C284": 1.81}, "broken_bonds_angstrom": {"Si81–C96": 2.9}}], "r²SCAN": [{"eV_higher": 0.18, "net_spin_moment_mu_B": 0, "new_bonds_angstrom": {"Si81–C284": 1.77, "C96–Si141": 1.93, "C96–C284": 1.48, "Si109–C284": 1.85, "Si116–C284": 1.81}, "broken_bonds_angstrom": {"Si81–C96": 2.91}}, {"eV_higher": 0.22, "net_spin_moment_mu_B": 0, "new_bonds_angstrom": {"C96–C284": 1.48, "Si109–C284": 1.97, "Si113–C284": 1.7, "Si141–C284": 1.93}, "broken_bonds_angstrom": {"C96–Si113": 2.84}}, {"eV_higher": 0.3, "net_spin_moment_mu_B": 0, "new_bonds_angstrom": {"Si81–C284": 1.77, "C96–Si141": 1.92, "C96–C284": 1.48, "Si113–C284": 1.86, "Si116–C284": 1.8}, "broken_bonds_angstrom": {"Si81–C96": 2.91}}, {"eV_higher": 0.34, "net_spin_moment_mu_B": 0, "new_bonds_angstrom": {"C96–C284": 1.48, "Si109–C284": 1.7, "Si116–C284": 1.91, "Si141–C284": 1.92}, "broken_bonds_angstrom": {"C96–Si109": 2.83}}, {"eV_higher": 0.43, "net_spin_moment_mu_B": 0, "new_bonds_angstrom": {"Si90–C284": 1.77, "C105–Si150": 1.9, "C105–C284": 1.48, "Si106–C284": 1.86, "Si109–C284": 1.81}, "broken_bonds_angstrom": {"Si90–C105": 2.89, "Si150–C165": 2.38}}, {"eV_higher": 2.11, "net_spin_moment_mu_B": 0, "new_bonds_angstrom": {"C91–C284": 1.64, "C96–C284": 1.57, "Si107–Si116": 2.39, "Si109–C284": 2.13, "Si116–C284": 1.73}, "broken_bonds_angstrom": {"C96–Si116": 2.74}}]}}], "to_add_to_HSE06's_formation_energies_eV": {"with C from 4H-SiC that is in equilibrium with the element Si": 0.55}, "agreement_of_the_functionals": {"formation_energies_of_one_sign": "5 of 5"}, "run_times": ["r²SCAN relaxation in our DFT code, 66 runs (283 to 284 atoms): 42 to 872 s each on 16 vCPUs (AMD EPYC, AMD EPYC 9755, Intel Xeon, Intel Xeon 6975P-C).", "search of the defect's forms with the learned potential PET-MAD, 2 runs (284 atoms): 669 to 783 s each on 16 vCPUs (AMD EPYC).", "r²SCAN single point with a search for lower states in our DFT code, 7 runs (283 to 284 atoms): 96 to 532 s each on 16 vCPUs (AMD EPYC, Intel Xeon).", "r²SCAN rough single points on the proposed forms in our DFT code, 8 runs (284 atoms): 74 to 235 s each on 16 vCPUs (AMD EPYC, AMD EPYC 9755, Intel Xeon, Intel Xeon Platinum 8259CL).", "relaxations with a learned potential, and not DFT, 10 runs (284 atoms): 8 to 18 s each on one shared H100.", "HSE06 relaxation in our DFT code, 10 runs (283 to 284 atoms): 214 to 1,443 s each on 16 vCPUs (AMD EPYC, Intel Xeon).", "HSE06 single point with a search for lower states in our DFT code, 9 runs (283 to 284 atoms): 31 to 61 s each on one H100.", "HSE06 single point with a search for lower states in our DFT code, 5 runs (284 atoms): 458 to 1,188 s each on 32 vCPUs (AMD EPYC, Intel Xeon).", "HISS single point with a search for lower states in our DFT code, 5 runs (284 atoms): 46 to 78 s each on one H100.", "HISS single point with a search for lower states in our DFT code (283 atoms): 56 s on one H200.", "TASK single point with a search for lower states in our DFT code, 5 runs (284 atoms): 11 to 21 s each on one H100.", "TASK single point with a search for lower states in our DFT code (283 atoms): 86 s on 16 vCPUs (AMD EPYC).", "r²SCAN relaxation in our DFT code (283 atoms): 12 s on one H100.", "HSE06 relaxation in our DFT code (566 atoms): 36 s on one H200.", "HSE06 relaxation in our DFT code, 5 runs (567 atoms): 30 to 68 s each on one H100."]}